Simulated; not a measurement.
{"formula": "Sr8Ag2In", "space_group": "C2/m", "property": "Bader charges", "method": {"name": "r²SCAN, with Bader's analysis of the density", "program": "our DFT code", "known_error": "In our tests on over 100 crystals, our DFT code's and VASP's mean charges of an element differed by 0.01 e in the median, and by about 0.3 e at most, in perchlorates, where our DFT code's match a calculation with all the electrons."}, "notes": ["Sites are numbered by element in the order of the structure's list, and are given only where an element's atoms differ by 0.05 e or more.", "A Bader charge is not an oxidation state: in a salt it's usually smaller, and in an alloy it also counts how the atoms share the space.", "Our own script averages the atoms' charges, and gives any maximum of the density on a bond between two like atoms of a non-metal or metalloid to those atoms.", "Electrons between the atoms, as in an electride, count as an atom's unless the density has a maximum there."], "structure": {"cell": {"a": 10.147, "b": 14.892, "c": 6.224, "beta": 104.66}, "sites": [["Sr", "4g", 0, 0.2378, 0], ["Sr", "4i", 0.3692, 0, 0.1884], ["Sr", "8j", 0.1944, 0.129, 0.5873], ["Ag", "4h", 0, 0.3155, 0.5], ["In", "2a", 0, 0, 0]], "relaxed_in": "r²SCAN", "starting_structure": "a calculated one from the Alexandria database"}, "values": {"mean_charges_e": {"Sr": 0.97, "Ag": -2.47, "In": -2.79}, "charges_of_unlike_sites_e": {"Sr1": 1.05, "Sr2": 1.08, "Sr3": 0.87}, "mean_basin_volumes_Å3": {"Sr": 31.3, "Ag": 61.9, "In": 81.2}}, "ground_state": {"method": "r²SCAN", "program": "our DFT code", "energy_above_hull_meV_per_atom": 85, "magnetic_order": "none"}, "notes_on_the_results": {"notes": ["The remaining notes are on the crystal's structure and ground state.", "The crystal's relaxation began in space group Cm with 11 atoms in the primitive cell, and ended within 0.03 Å of the higher symmetry of space group C2/m."]}, "run_times": {"this_property": ["Our DFT code, r²SCAN single point with Bader charges (11 atoms, 200 k-points): 22 s on 16 vCPUs (AMD EPYC)."]}}